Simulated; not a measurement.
{"formula": "Mn2Pd6B", "space_group": "Fm-3m", "property": "electric field gradients and quadrupole couplings", "method": {"name": "r²SCAN", "program": "our DFT code", "known_error": "In our tests on 74 crystals, none a known magnet or with a U, 83 quadrupole couplings lay typically 10% from the measured ones, but small ones can be far off, and in four salts with nearly degenerate d orbitals Fe's Mössbauer splittings were mostly 1.6 to 3 times too large."}, "notes": ["The gradients are for atoms at rest. Vzz is the tensor's principal value of largest size. A coupling is the size of eQVzz/h, for the isotope's tabulated quadrupole moment Q (Stone, IAEA, INDC(NDS)-0833, 2021).", "The gradient at Pd is what is left of large parts that cancel. In our repeats of gradients over 0.3 × 10²¹ V/m² that passed our other checks, our DFT code's and VASP's sizes differed by over a quarter at 3 of 36 sites of Pd and 12 of 55 of Pt.", "The gradients are those of the magnetic state, whose order, uneven filling of the orbitals or slight distortion can give a site a gradient or an asymmetry that the structure's symmetry forbids. Where it makes a site's atoms differ, the largest is given. An NQR line leaves out the hyperfine field of that order, which would split it.", "The remaining notes are on the crystal's structure and ground state.", "r²SCAN can give a metal moments that are too large, or that the real one lacks, and can choose the wrong order."], "values": {"sites": {"Mn": {"Vzz_1e21_V_per_m2": 0.0}, "Pd": {"Vzz_1e21_V_per_m2": -1.74, "asymmetry": 0.0, "Vzz_axis": "along ⟨100⟩ (towards a neighbouring B)", "isotope": "105Pd", "quadrupole_coupling_size_MHz": 27.7, "highest_NQR_line_MHz": 8.31}, "B": {"Vzz_1e21_V_per_m2": 0.0}}}, "structure": {"cell": {"a": 8.015}, "sites": [["Mn", "8c", 0.25, 0.25, 0.25], ["Pd", "24e", 0.2561, 0, 0], ["B", "4a", 0, 0, 0]], "relaxed_in": "r²SCAN", "starting_structure": "a calculated one from the Alexandria database"}, "ground_state": {"method": "r²SCAN", "program": "our DFT code", "energy_above_hull_meV_per_atom": 0, "magnetic_order": "ferromagnetic"}, "notes_on_the_results": {"notes": ["Among the atoms of Pd, Vzz lies along 3 different directions.", "By Löwdin's projections, Pd's d orbitals hold 9.35 electrons, and dxy + dx²−y² − (dxz + dyz)/2 − dz² is +0.20, with z along the axis of Vzz. These counts move charge from anions to cations, so they compare only between sites with like neighbours, and to about 0.03 electron. A positive imbalance makes Vzz more positive, but uneven p orbitals, which aren't counted, often outweigh it."]}, "run_times": {"this_property": ["Our DFT code, r²SCAN single point with electric field gradients (9 atoms, 15×15×15 k-mesh, spin-polarised): 31 s on 16 vCPUs (AMD EPYC).", "Our DFT code, r²SCAN single point with electric field gradients (9 atoms, 11×11×11 k-mesh, spin-polarised): 47 s on 4 vCPUs (AMD EPYC).", "Our DFT code, r²SCAN single point (9 atoms, 9×9×9 k-mesh, spin-polarised): 42 s on 4 vCPUs (AMD EPYC).", "Together these used 14 vCPU-minutes."]}}